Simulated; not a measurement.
{"formula": "LiBrO4·3H2O", "space_group": "P6_3mc", "property": "band gap", "method": {"name": "HSE06, without phonons or spin–orbit coupling, but for the values that name the coupling", "program": "dft"}, "structure": {"cell": {"a": 7.719, "c": 5.309}, "sites": [["Li", "2a", 0, 0, 0], ["H", "12d", 0.0652, 0.3301, 0.2463], ["Br", "2b", "1/3", "2/3", 0.7861], ["O", "2b", "1/3", "2/3", 0.0908], ["O", "6c", 0.1209, 0.8791, 0.2498], ["O", "6c", 0.4475, 0.5525, 0.6802]], "relaxed_in": "r²SCAN+rVV10", "starting_structure": "a measured one from the Crystallography Open Database"}, "values": {"band_gap_eV": 5.6, "gap_type": "indirect, but nearly direct", "valence_top_at": "K", "conduction_bottom_at": "Γ", "least_direct_gap_eV": 5.62, "least_direct_gap_at": "Γ", "band_gap_with_spin_orbit_eV": 5.6}, "ground_state": {"method": "r²SCAN+rVV10", "program": "dft", "energy_above_hull_meV_per_atom": 93, "band_gap_eV": 4.06, "magnetic_order": "none"}, "notes_on_the_results": {"notes": ["Spin–orbit coupling doesn't change the gap in r²SCAN on this structure, and so is taken not to change HSE06's.", "The remaining notes are on the crystal's structure and ground state.", "Its volume ends 7% smaller than in the measured structure from which it began. The calculation leaves out thermal and zero-point expansion."], "on_the_method": {"known_error": "In our tests on crystals other than halides to which it gave 4 to 6 eV, HSE06 missed 14 measured band gaps by 0.4 eV on average, nearly always too narrow, and 28 edges of absorption by as much, either way."}}, "run_times": {"this_property": ["HSE06 single point with band energies (30 atoms, 36 k-points, bands at 2 k-points): 23 s on 16 vCPUs (AMD EPYC).", "r²SCAN single point, 2 runs (30 atoms): 11 s (45 k-points) and 18 s (175 k-points) on 4 vCPUs (AMD EPYC).", "r²SCAN single point with band energies (30 atoms, 45 k-points, bands at 43 k-points): 10 s on 16 vCPUs (AMD EPYC).", "r²SCAN single point with band energies (30 atoms, 45 k-points, bands at 8 k-points): 14 s on 4 vCPUs (AMD EPYC).", "r²SCAN+SOC single point with band energies (30 atoms, 45 k-points, with a search for the band edges over many further k-points): 34 s on 16 vCPUs (AMD EPYC).", "Together these used 21 vCPU-minutes.", "Of these, the runs added for a study of the band edges with spin–orbit coupling (methods run: r²SCAN, r²SCAN+SOC) used 15 vCPU-minutes.", "A calculation may also rest on runs that weren't added for it."]}}